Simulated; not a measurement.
{"formula": "Li2IrIn", "space_group": "F-43m", "property": "Seebeck coefficient against doping and temperature", "of": {"carriers": "electrons"}, "method": {"name": "Boltzmann equation at a constant relaxation time, on HSE06's bands with spin–orbit coupling, as our own script fitted them to its levels and r²SCAN's", "program": "The DFT code and BoltzTraP2 26.3.1", "known_error": "In our tests on five undoped semimetals at 300 K, it had the wrong sign in two, and missed the measured coefficients by 8 to 79 μV/K, while it gave another, Fe₂VAl, a false gap of about 1 eV. In later tests with the DFT code on ScAs and WSi₂, whose bands overlap by over 1 eV, it had the right signs, and missed their small coefficients by up to 7 μV/K. Our only test on a doped crystal whose bands overlap by over 0.1 eV in r²SCAN was Cu₃SbSe₄, which is really a semiconductor, and there it missed measured coefficients by up to 370 μV/K."}, "notes": ["Each mass is that of one parabolic band with as many electrons and the same conductivity or Seebeck coefficient. Those are of the electrons alone, and count the undoped crystal's own among them.", "While one sign of carrier conducts, the coefficient depends on how the relaxation time changes with energy, and not on its length. The second set of values has scattering in proportion to the density of states, which in doped crystals missed measurements by more, nearly always falling short, and sometimes had the wrong sign. Among undoped semimetals it had the measured sign in CoSi, NbP, NbAs, TaAs and ScAs, but on r²SCAN's bands not in Fe₂VAl.", "Doping only moves the Fermi level in the static crystal's bands, which is crude at 10²¹ per cm³. Phonon drag and polarons are left out, and whether the crystal can be so doped or so heated isn't calculated."], "caution": "Some of these results are doubtful; see the notes after them.", "values": {"net_doping_per_cm3": [1e+18, 1e+19, 1e+20, 1e+21], "seebeck_coefficient_microvolt_per_K": {"300 K": [-4, -4, -4, -3], "600 K": [-8, -8, -8, -7], "900 K": [-12, -12, -12, -11]}, "seebeck_coefficient_with_scattering_by_density_of_states_microvolt_per_K": {"300 K": [-7, -7, -7, -6], "600 K": [-12, -12, -12, -11], "900 K": [-16, -16, -16, -15]}, "conductivity_over_relaxation_time_1e18_per_ohm_m_s": {"300 K": [780, 780, 780, 800], "600 K": [780, 780, 780, 800], "900 K": [770, 770, 770, 790]}, "undoped_seebeck_coefficient_microvolt_per_K": {"300 K": -4, "600 K": -8, "900 K": -12}, "undoped_seebeck_coefficient_with_scattering_by_density_of_states_microvolt_per_K": {"300 K": -7, "600 K": -12, "900 K": -16}, "undoped_conductivity_over_relaxation_time_1e18_per_ohm_m_s": {"300 K": 780, "600 K": 780, "900 K": 770}, "undoped_carriers_of_each_sign_per_cm3": {"300 K": 7.6e+21, "600 K": 7.6e+21, "900 K": 7.6e+21}, "fermi_level_above_the_conduction_band_bottom_eV": {"300 K": [0.86, 0.86, 0.87, 0.92], "600 K": [0.86, 0.86, 0.87, 0.92], "900 K": [0.86, 0.87, 0.87, 0.92]}, "conductivity_mass_in_electron_masses": {"300 K": [0.51, 0.51, 0.51, 0.53], "600 K": [0.51, 0.51, 0.51, 0.53], "900 K": [0.51, 0.51, 0.51, 0.53]}, "seebeck_mass_in_electron_masses": {"300 K": [1.0, 1.0, 0.99, 0.94], "600 K": [1.0, 1.0, 1.0, 0.97], "900 K": [1.1, 1.1, 1.0, 1.0]}, "highest_power_factor_over_relaxation_time_1e10_W_per_m_K2_s": {"300 K": 1.2, "600 K": 5.0, "900 K": 11}, "doping_at_that_power_factor_per_cm3": {"300 K": 1e+17, "600 K": 1e+17, "900 K": 1e+17}, "seebeck_coefficient_at_that_power_factor_microvolt_per_K": {"300 K": -4, "600 K": -8, "900 K": -12}, "overlap_of_these_bands_eV": 5.31}, "structure": {"cell": {"a": 6.262}, "sites": [["Li", "4a", 0, 0, 0], ["Li", "4c", 0.25, 0.25, 0.25], ["Ir", "4b", 0.5, 0.5, 0.5], ["In", "4d", 0.75, 0.75, 0.75]], "relaxed_in": "r²SCAN", "starting_structure": "a calculated one from the Materials Project"}, "ground_state": {"method": "r²SCAN", "program": "dft", "energy_above_hull_meV_per_atom": 35, "magnetic_order": "none"}, "notes_on_the_results": {"notes": ["The bands are r²SCAN's, corrected by a fit to HSE06's own levels at 78 k-points. Near the edges the fit misses a point that is left out of it by about 17 meV, on average.", "The bands have an overlap of 5.31 eV, against an overlap of 4.92 eV in r²SCAN with spin–orbit coupling. A narrow gap or an overlap can change much with the method, and these results with it.", "Within 0.3 eV of their bottom, the conduction bands have minima at a point near k = (0.95, 0.5, 0.03) (6 valleys, in one spin–orbit branch), at W (6 valleys, in one spin–orbit branch, 0.13 eV higher), at a point near k = (0.99, 0.03, 0.03) (3 valleys, in one spin–orbit branch, 0.16 eV higher), at X (3 valleys, in one spin–orbit branch, 0.18 eV higher) and further off at other points. Here k is in the reciprocal axes of the conventional cell. Valleys with a barrier of under 15 meV between them count as one. Where the coupling parts the spins, a valley that is named for a point may lie beside it.", "BoltzTraP2 interpolated the bands from 693 k-points that symmetry leaves distinct, and misses further points in and around the overlap by about 1 meV.", "If the real crystal has a gap, even HSE06 may leave it too narrow or closed, since the structure was relaxed without one, which can move the bonds that set it.", "The undoped crystal's own electrons and holes change the coefficient by 10 μV/K or more up to 10²¹ per cm³ at 300 K, up to 10²¹ at 600 K and up to 10²¹ at 900 K, and the second set's often at heavier doping and lower temperature too. Those values hang on the overlap, and on giving electrons and holes the same relaxation time.", "The undoped values hang on the overlap, and the coefficient above all on the assumption that electrons and holes have the same relaxation time.", "The highest power factor is sought among the dopings of 10¹⁷ to 10²¹ per cm³ that give the coefficient the carriers' own sign, and leave the Fermi level within 0.5 eV of the overlap. At 300, 600 and 900 K it is still rising at one of those limits. At 300, 600 and 900 K its coefficient is under 100 μV/K in size, so the carriers' own conduction of heat would leave a poor thermoelectric."]}, "run_times": {"this_property": ["r²SCAN+SOC single point with band energies, 4 runs (4 atoms, 1,024 k-points): from 9 s (bands at 32 k-points) to 13 s (bands at 35 k-points) on 4 vCPUs, summing to 44 s.", "r²SCAN+SOC single point with band energies, 3 runs (4 atoms, 1,024 k-points): from 11 s (bands at 188 k-points) to 12 s (bands at 250 k-points) on 16 vCPUs (AMD EPYC), summing to 35 s.", "Gaussian-process model of a hybrid's correction to the bands, 4 runs: 2 s each on 4 vCPUs (Intel Xeon), summing to 8 s.", "HSE06+SOC single point with band energies, 3 runs (4 atoms, 5×5×5 k-mesh, light settings): from 20 s (bands at 28 k-points) to 67 s (bands at 20 k-points) on 16 vCPUs, summing to 1.9 min.", "BoltzTraP2, band interpolation and Boltzmann transport (4 atoms, 14 bands, 693 irreducible k-points): 47 s on 4 vCPUs (Intel Xeon).", "BoltzTraP2, band interpolation and search for valleys (4 atoms, 14 bands, 693 irreducible k-points): 43 s on 4 vCPUs (Intel Xeon).", "Together these used 50 vCPU-minutes."]}}